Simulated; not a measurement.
{"formula": "CaFeF4", "space_group": "C2/c", "property": "magnetic ground state among collinear orders", "method": {"name": "r²SCAN+U (U = 2.5 eV on Fe)", "program": "dft", "known_error": "On oxides and halides with a U in our tests, it told rightly whether a magnet has a net moment or is an antiferromagnet in 158 of 184, missed measured ordered moments by 0.3 μB on average, and gave an order to 10 of 11 that really have none. Its competing phases and elements may have used any of our builds. Put on one zero, their energies agreed within 0.13 meV per atom in nine of ten, but about one magnetic run in fifty ended in another state."}, "notes": ["The moments are spins alone, and a site's is that within a sphere whose radius is about 0.4 of its atom's shortest bond.", "A label such as F1 counts that element's sites, in the structure's order.", "In our tests on five chlorides and bromides, the gap in r²SCAN with a U was up to 1.5 eV too narrow. We have tested no fluoride, whose gap may be several eV too narrow."], "caution": "Some of these results are doubtful; see the notes after them.", "values": {"magnetic_order": "ferromagnetic", "kind_of_order_is_decided_in_this_method": false, "net_moment_μB_per_formula_unit": 4.0, "magnetisation_T": 0.61, "site_moments_μB": {"Fe": 3.45, "F1": 0.03, "F2": 0.05}, "list_of_orders": [{"order": "spins opposed in none of the Fe–Fe pairs at 3.38 Å, all at 4.30 Å and all at 6.53 Å", "energy_meV_per_magnetic_atom": -0.2}, {"order": "spins opposed in none of the Fe–Fe pairs at 3.38 Å, half at 4.30 Å and half at 6.53 Å", "energy_meV_per_magnetic_atom": -0.2}, {"order": "spins opposed in half of the Fe–Fe pairs at 3.38 Å, half at 4.30 Å and none at 6.53 Å", "energy_meV_per_magnetic_atom": 0.0}, {"order": "spins opposed in half of the Fe–Fe pairs at 3.38 Å, half at 4.30 Å and all at 6.53 Å", "energy_meV_per_magnetic_atom": 0.0}, {"order": "parallel spins", "energy_meV_per_magnetic_atom": 0}, {"order": "spins opposed in all of the Fe–Fe pairs at 3.38 Å, all at 4.30 Å and none at 6.53 Å", "energy_meV_per_magnetic_atom": 0.2}]}, "structure": {"cell": {"a": 7.111, "b": 10.948, "c": 5.28, "beta": 131.45}, "sites": [["Ca", "4e", 0, 0.1332, 0.25], ["Fe", "4e", 0, 0.5966, 0.25], ["F", "8f", 0.1552, 0.2866, 0.6422], ["F", "8f", 0.2468, 0.4721, 0.2341]], "relaxed_in": "r²SCAN+U (U = 2.5 eV on Fe)", "starting_structure": "a calculated one from the Alexandria database"}, "ground_state": {"method": "r²SCAN+U", "program": "dft", "energy_above_hull_meV_per_atom": 24}, "notes_on_the_results": {"notes": ["By their coarse meshes of k-points, the list's energies can be several meV off.", "The lowest orders that were compared lie within 1 meV per magnetic atom of each other, so in this method the crystal would order only below about 10 K, if at all, unless other pairs of spins couple more strongly.", "The magnetic order is undecided, since the lowest states are too close to rank with confidence. One of them has opposed spins and no net moment, and the values are for another.", "No state is clearly lower than this one, of those found from 11 collinear starts. The list's distances and energies, per Fe, are from rougher runs with fewer k-points, on the structure relaxed from parallel spins. With the full k-points, and relaxed only where that promised a gain, the best other state lies 0.2 meV per Fe lower. That is so slight that parallel spins are shown by convention. In the rougher runs, an opposed order at +0.3 meV per Fe has a gap in r²SCAN+U that is 0.09 eV wider than parallel spins'. The list leaves out further states, from 0.0 up.", "The electrons with a U may settle in several states, and this is the lowest that a search found in this cell."]}}